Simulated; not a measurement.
{"formula": "Ba3S4I2", "space_group": "C2/c", "property": "point defect", "of": {"defect": "O on I's site"}, "method": {"name": "r²SCAN+rVV10 supercell at one k-point, searched from several starting structures in PBEsol, corrected for its size, and set against HSE06's band edges", "program": "VASP 6.6.1, with our DFT code for the band edges and the permittivity, and pydefect 0.10.1 for the correction", "known_error": "Twenty-four acceptors' levels were 0.26 eV from measured ones on average, and mostly too deep, and localised holes were up to 0.8 eV too deep; formation energies were 0.5 eV off for Schottky and Frenkel pairs, nearly all in halides, and a like calculation of neutral oxygen vacancies was 0.8 eV off."}, "notes": ["Charges from +1 to −1 were calculated, in a supercell of 54 atoms whose images lie 10.1 Å apart. There, at one mean-value k-point, away from Γ, VASP relaxed nine defect structures with PBEsol, and then, with r²SCAN+rVV10, the best at each charge that the defect held. A relaxation stops, often at its first step in the second functional, once it is predicted to gain under 4 meV more in the first or 8 meV in the second, and that gain is counted. One that runs out of steps may have up to 50 meV left. The size correction (after Kumagai and Oba) uses a static permittivity of 8.4 to 9.7 by axis.", "The remaining notes are on the crystal's structure and ground state.", "The gap in r²SCAN+rVV10 is typically 20 to 30% too narrow, by our tests."], "caution": "Some of these results are doubtful; see the notes after them.", "structure": {"cell": {"a": 14.568, "b": 10.126, "c": 8.216, "beta": 101.91}, "sites": [["Ba", "4e", 0, 0.1776, 0.25], ["Ba", "8f", 0.1725, 0.4114, 0.7408], ["S", "8f", 0.0335, 0.4078, 0.9959], ["S", "8f", 0.2014, 0.2901, 0.4001], ["I", "8f", 0.1328, 0.0983, 0.9239]], "relaxed_in": "r²SCAN+rVV10", "starting_structure": "a calculated one from the Open Quantum Materials Database"}, "values": {"host_band_gap_eV": 3.25, "stable_charges": [0, -1], "further_charges_may_be_stable": true, "transition_levels": [{"charges": "0/-1", "above_valence_band_eV": 0.83, "below_conduction_band_eV": 2.42, "kind": "hole localised at the defect"}], "formation_energy_with_fermi_level_at_valence_band_top_eV": {"+1": 3.4, "0": 3.21, "-1": 4.04}, "formation_energy_with_fermi_level_in_mid_gap_eV": 2.41, "growth_for_these_energies": {"chemical_potentials_from_elements_at_0_K_eV": {"O": -2.55, "I": -0.9}, "in_equilibrium_with": ["solid BaS from the Materials Project", "solid BaS₃ from the Materials Project", "solid BaSO₄ from the Materials Project"]}, "unpaired_electrons": {"0": 1, "-1": 0}, "capture_of_a_carrier": {"charge_before": 0, "captures": "electron", "zero_phonon_line_eV": 2.42, "relaxation_energy_eV": 0.51, "mean_phonon_energy_meV": 34, "huang_rhys_factor": 14.9, "classical_barrier_to_nonradiative_capture_eV": 1.81, "emission_peak_if_radiative_eV": 1.92, "emission_width_at_300_K_eV": 0.41}}, "ground_state": {"method": "r²SCAN+rVV10", "program": "our DFT code", "energy_above_hull_meV_per_atom": 0, "magnetic_order": "none"}, "notes_on_the_results": {"notes": ["Aligned by the mean electrostatic potential, HSE06's valence-band top lies 0.44 eV below r²SCAN+rVV10's, and its conduction-band bottom 0.33 eV above r²SCAN+rVV10's, whose gap is 2.48 eV with the supercell's settings. These values leave out spin–orbit coupling, which hardly changes the ground state's gap. Unless it is said below, a deep level stays put while those edges move, so its depth changes by that edge's shift.", "At the level (0/−1) the hole is localised on a bonded pair of S that were 2.11 Å apart. Its energy is taken from the orbital that it empties, in the distorted cell with that orbital filled, since r²SCAN would spread it out, and moves with the valence-band top from r²SCAN to HSE06. It isn't known whether the defect can turn positive, since no starting structure put a second hole into the first one's distortion.", "At a charge of −1, it has 4 Ba at 2.63 to 2.83 Å and 3 S at 3.59 to 4.11 Å, where I had 5 Ba at 3.52 to 3.88 Å and 5 S at 3.55 to 4.30 Å (of which 1 Ba is now 4.70 Å away and 2 S are now 4.47 to 4.50 Å away), and lies 0.6 Å off the site, and 2 Ba atoms have moved 1.0 to 1.3 Å towards the defect's site. At a charge of 0 the defect has the localised hole. It is shared by two S that were already bonded, and hold 49% and 30% of its orbital. Their bond shortens from 2.11 to 2.01 Å. The first S's 3 bonds to Ba, of 3.19 to 3.59 Å, lengthen by between 0.01 and 0.32 Å.", "At a charge of +1 it or the atoms near it can rearrange, but the best such structure that was found misses being stable by 0.19 eV where it comes nearest: it has 1 I at 1.97 Å, 2 Ba at 2.73 to 2.87 Å and 1 S at 3.47 Å, where I had 5 Ba at 3.52 to 3.88 Å and 5 S at 3.55 to 4.30 Å (of which 3 Ba are now 4.48 to 5.35 Å away and 4 S are now 4.56 to 5.09 Å away), and lies 1.6 Å off the site, and one I atom has moved 1.1 Å towards the defect's site.", "By these energies the crystal can't form from I₂ at 1000 K and 1 bar (−1.06 eV for I), so the growth that needs the least of that gas is taken, whether or not it is the best.", "At a charge of 0 the defect can capture an electron from the conduction-band bottom, which frees 2.42 eV. The atoms then move, by 4.7 amu^½ Å in mass-weighted distance, and give 0.51 eV to phonons, so the emission peaks at 1.92 eV. Of that relaxation, 0.16 eV is the correction for the cell's size, mostly for the ions' polarisation beyond it. The motion and its forces are only those within the cell. By the forces that set off that motion, the phonons' mean energy is 34 meV, and so the Huang–Rhys factor is 15. That makes the band 0.31 eV wide at half its height in the cold, and 0.41 eV at 300 K. The two states' parabolas cross 1.8 eV up, which is the classical barrier to capture without light. Any error in HSE06's gap passes into these energies. Stiff modes rule the phonons' mean energy, so the Huang–Rhys factor is a lower bound. The electron is taken from its band's edge, though by this method it first traps itself in this crystal, by 1.12 eV, which would lower the zero-phonon line by as much. In our tests in GaN, this method's emission peaks were 0.15 to 0.9 eV too low.", "By this method a hole also traps itself in the perfect crystal, by 0.36 eV, so no more than the rest of its depth binds it to the defect.", "Only the nearest neighbours are listed, so longer bonds may be left out. HSE06 often makes so wide a gap too narrow, by a few tenths of an eV or, in the widest, by over 2 eV, so levels may lie further from one edge or both than is given, and one just inside the true gap may be missed. The edges' error also passes into the formation energies of charged states, and of those with a shallow or localised carrier."]}, "run_times": {"this_property": ["Our DFT code, r²SCAN single point (18 atoms, 18 k-points): 14 s on 4 vCPUs (AMD EPYC).", "Our DFT code, r²SCAN single point (18 atoms, 72 k-points): 11 s on 16 vCPUs (AMD EPYC).", "Our DFT code, r²SCAN single point with band energies, 3 runs (18 atoms, 18 k-points): from 10 s (bands at 17 k-points) to 17 s (bands at 68 k-points) on 16 vCPUs (AMD EPYC), summing to 41 s.", "Our DFT code, HSE06 single point with band energies (18 atoms, 18 k-points, bands at 2 k-points): 2.5 min on 32 vCPUs (AMD EPYC).", "Our DFT code, r²SCAN single point with band energies (18 atoms, 36 k-points, bands at 4 k-points): 23 s on 4 vCPUs (AMD EPYC).", "Our DFT code, r²SCAN DFPT Γ-point phonons, permittivity and Born charges with their ground state (18 atoms, 30 k-points, further k-points of its own for the field's response): 71 s on 16 vCPUs (AMD EPYC).", "pydefect, finite-size charge corrections, 22 runs: 2 to 5 s each on 4 vCPUs (AMD EPYC), summing to 67 s.", "Its runs, timed or not, include those on the perfect crystal, and any on an element, but not those behind its hull of competing phases."]}}